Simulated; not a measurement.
{"subject": "Segregation of Mo in place of Al to the coincidence interface of Al3Sc(111) with Ru(0001)", "series": ["Guests in place of Al at the coincidence interface of Al3Sc(111) with Ru(0001), in which the guest changes", "Mo in place of Al at the interfaces of Al3Sc (L12), in which the other material or the faces that meet changes"], "method": "Plane-wave PAW r²SCAN, at a cutoff of 450 eV, with no spin–orbit coupling, zero-point energy or entropy. The periodic cell has 124 sites and one guest for every 0.87 nm² of the interface, 10.0 Å from its images. Its size is fixed, and its second interface, whose atoms are held, is 14.1 Å away across the Al3Sc. The learned potential PET-MAD proposed forms at the interface from 48 starts. r²SCAN relaxed 6 of those forms, mostly the likeliest to be lowest. The perfect crystal, in a cell of 108 sites, was searched likewise. Throughout, the perfect crystal included, the guest replaces one Al atom. It may prefer another sort of site, which isn't compared here. A guest beside a vacancy wasn't tried, and a large one may lie lower there. Nor was it tried on the sites of the Ru or inside that, where it may lie lower. Relaxations ran to 0.015 eV/Å, looser than the program's default, on 4 k-points with a Gaussian smearing of 0.25 eV. Each energy is a single point on 27 k-points, at a smearing of 0.15 eV, with a search for lower electronic states, extrapolated to no smearing. In those the program solves a few k-points and interpolates to the rest, which isn't its default, and the search's trials take a coarser mesh. The other cells' meshes are about as dense. The other methods are such single points on r²SCAN's lowest structures, scaled to their own volume of Al3Sc: PBEsol (360 eV, lengths × 0.9961) and RPBE (360 eV, lengths × 1.0128). Neighbours are an element's atoms up to 1.25 times as far as its nearest. A segregation energy is a form's energy less that of the guest's lowest form in the perfect crystal, so a negative one means that the interface binds it. Whether the guest would dissolve or precipitate isn't tested.", "known_errors": "In our tests on 6 cases at interfaces, twice the area moved the lowest segregation energy by 0.04 eV on average (8% of the mean size, and at most 0.11 eV), and the change in the work of separation by 0.07 eV on average (8% of the mean size, and at most 0.18 eV). Harder searches on other potentials found a form over 0.05 eV lower, in the bulk or at the interface, in none of 20 random cases, and on the faces in 4 of 20. None of those tests had a compound wire or SiO2. ", "lab_check": "Too few measurements could be compared to pass or fail our segregation energies at interfaces. Against the only one, a loosely measured enthalpy at Al's interface with Al₂O₃, r²SCAN bound the guest too weakly, by 57% of the measured size.", "clean_interface": {"method": "r²SCAN", "surface_cells_of_wire_and_partner": [3, 13], "angle_between_their_shortest_lattice_vectors_deg": 16.1, "wire_strain_percent": 0, "partner_principal_strains_percent": [2.7, 2.7], "wire_thickness_A": 14.1, "partner_thickness_A": 8.5, "wire_atoms_in_a_full_layer": 12, "wire_atoms_added_at_the_interface": 0, "wires_outer_layers": [{"atoms": 12, "spacing_from_the_partners_first_layer_A": 2.17}], "pairs_across_the_interface": {"Al-Ru": {"shortest_A": 2.42, "within_3.2_A": {"pairs_per_nm2": 31.1, "mean_A": 2.71}}, "Sc-Ru": {"shortest_A": 2.45, "within_3.79_A": {"pairs_per_nm2": 15.0, "mean_A": 3.11}}}, "work_of_separation_J_m2": 3.97, "work_of_parting_one_layer_within_the_wire_J_m2": 2.54, "found_by": "learned potentials' searches over translations and the number of the wire's formula units, with the lowest forms relaxed in r²SCAN. The orientation and termination were chosen, and the interface was kept sharp."}, "in_the_perfect_crystal": [{"form": "in place of Al", "r²SCAN": {"site_without_the_guest": {"neighbours": "4 Sc at a mean 2.89 Å and 8 Al at a mean 2.89 Å", "Voronoi_volume_A3": 17.1}, "guest_to_neighbours_A": {"Al": [2.8, 2.8, 2.8, 2.8, 2.8, 2.8, 2.8, 2.8], "Sc": [2.92, 2.92, 2.92, 2.92]}, "guest_Voronoi_volume_A3": 16.1, "largest_move_of_the_host_A": 0.1, "guest_Bader_charge_e": -1.27}}], "at_the_interface": [{"form": "in place of Al, 3.5 Å from the plane", "such_places_per_nm2": 3.46, "r²SCAN": {"site_without_the_guest": {"neighbours": "4 Sc at a mean 2.86 Å and 8 Al at a mean 2.92 Å", "Voronoi_volume_A3": 17.1}, "guest_to_neighbours_A": {"Al": [2.77, 2.77, 2.8, 2.85, 2.85, 2.85, 2.86, 2.86], "Sc": [2.83, 2.87, 2.91, 2.92]}, "guest_Voronoi_volume_A3": 16.3, "largest_move_of_the_host_A": 0.12, "guest_Bader_charge_e": -1.26, "segregation_energy_eV": -0.18}}, {"form": "in place of Al, 1.0 Å from the plane", "such_places_per_nm2": 3.46, "r²SCAN": {"site_without_the_guest": {"neighbours": "3 Ru at a mean 2.69 Å, 6 Al at a mean 2.95 Å and 3 Sc at a mean 2.89 Å", "Voronoi_volume_A3": 16.4}, "guest_off_that_site_A": 0.34, "guest_to_neighbours_A": {"Ru": [2.41, 2.91], "Al": [2.65, 2.72, 2.78, 2.83, 2.9, 2.9], "Sc": [2.85, 2.94, 2.98]}, "guest_Voronoi_volume_A3": 15.8, "largest_move_of_the_host_A": 0.37, "guest_Bader_charge_e": -0.97, "segregation_energy_eV": 0.02}}, {"form": "in place of Al, 3.5 Å from the plane", "such_places_per_nm2": 3.46, "r²SCAN": {"site_without_the_guest": {"neighbours": "8 Al at a mean 2.91 Å and 4 Sc at a mean 2.89 Å", "Voronoi_volume_A3": 17.3}, "guest_to_neighbours_A": {"Al": [2.76, 2.76, 2.79, 2.82, 2.82, 2.84, 2.87, 2.89], "Sc": [2.87, 2.9, 2.94, 2.96]}, "guest_Voronoi_volume_A3": 16.4, "largest_move_of_the_host_A": 0.12, "guest_Bader_charge_e": -1.31, "segregation_energy_eV": 0.04}}, {"form": "in place of Al, 3.5 Å from the plane (the roomiest site)", "such_places_per_nm2": 3.46, "r²SCAN": {"site_without_the_guest": {"neighbours": "8 Al at a mean 2.92 Å and 4 Sc at a mean 2.90 Å", "Voronoi_volume_A3": 17.5}, "guest_to_neighbours_A": {"Al": [2.77, 2.77, 2.82, 2.82, 2.82, 2.83, 2.84, 2.86], "Sc": [2.87, 2.93, 2.95, 2.97]}, "guest_Voronoi_volume_A3": 16.4, "largest_move_of_the_host_A": 0.17, "guest_Bader_charge_e": -1.27, "segregation_energy_eV": 0.12}}, {"form": "in place of Al, 1.1 Å from the plane", "such_places_per_nm2": 3.46, "r²SCAN": {"site_without_the_guest": {"neighbours": "3 Ru at a mean 2.71 Å, 6 Al at a mean 2.90 Å and 3 Sc at a mean 2.96 Å", "Voronoi_volume_A3": 16.5}, "guest_to_neighbours_A": {"Ru": [2.4, 2.87], "Al": [2.65, 2.74, 2.77, 2.79, 2.86, 2.95], "Sc": [2.92, 2.95, 3.04]}, "guest_Voronoi_volume_A3": 15.8, "largest_move_of_the_host_A": 0.32, "guest_Bader_charge_e": -0.89, "segregation_energy_eV": 0.12}}, {"form": "in place of Al, 1.0 Å from the plane (the tightest site)", "such_places_per_nm2": 3.46, "r²SCAN": {"site_without_the_guest": {"neighbours": "3 Ru at a mean 2.74 Å, 6 Al at a mean 2.92 Å and 3 Sc at a mean 2.93 Å", "Voronoi_volume_A3": 16.2}, "guest_to_neighbours_A": {"Ru": [2.52, 2.54], "Al": [2.63, 2.63, 2.88, 2.91, 2.98, 3.02], "Sc": [2.94, 2.94, 2.99]}, "guest_Voronoi_volume_A3": 15.7, "largest_move_of_the_host_A": 0.18, "guest_Bader_charge_e": -0.86, "segregation_energy_eV": 0.32}}], "lowest_form": {"segregation_energy_eV": {"r²SCAN": -0.18, "PBEsol": -0.15, "RPBE": -0.11}, "agreement": "The methods agree on the sign. In r²SCAN, PBEsol and RPBE the interface binds the guest. They span 0.07 eV, or 39% of the largest."}, "cohesion": {"method": "The cell is parted between its two materials by 13 Å of vacuum, with a dipole correction, and relaxed. The change in the work of separation is the guest's energy on the faces less that in its lowest form at the interface (Rice and Wang's measure), so a positive one strengthens it and a negative one embrittles it. This is ideal brittle parting, with no plasticity, and it matters only as far as the guest gathers there. r²SCAN relaxed 2 of the potential's forms on the faces. The two materials stay joined at the cell's second interface.", "lab_check": "This sort missed its lab check, of the sign of a guest's effect on adhesion. With the guest in the lowest form that counted on either face, r²SCAN (in some cases r²SCAN+rVV10) had the right sign in 12 of 13 cases where it lowers a measured adhesion, and in 6 of 11 where it raises one (3 of 11 before we found values on oxides' faces unsound, and stopped counting them). With the guest kept on the wire's face those were 9 of 13 and 9 of 11. Most of the measurements are loose, and a bare face can be far more reactive than a real one.", "doubts": ["Some of these results are doubtful; see the notes after them."], "with_the_guest_on_the_face_of_the_wire": {"form": "in place of Al, 2.5 Å beneath the outermost plane of the face of Al3Sc", "r²SCAN": {"site_without_the_guest": {"neighbours": "8 Al at a mean 2.92 Å and 4 Sc at a mean 2.88 Å", "Voronoi_volume_A3": 17.3}, "guest_to_neighbours_A": {"Al": [2.81, 2.81, 2.82, 2.82, 2.84, 2.84, 2.86, 2.86], "Sc": [2.83, 2.91, 2.91, 2.93]}, "guest_Voronoi_volume_A3": 16.4, "largest_move_of_the_host_A": 0.17, "guest_Bader_charge_e": -1.21, "change_in_work_function_eV": -0.08, "segregation_energy_eV": 0.12}, "change_in_work_of_separation_eV_per_guest": {"r²SCAN": 0.3, "PBEsol": 0.29, "RPBE": 0.32}, "at_this_coverage": {"r²SCAN": {"J_m2": 0.06, "percent_of_the_clean_work": 1.4}}, "agreement": "The methods agree on the sign. In r²SCAN, PBEsol and RPBE it raises the work of this parting, which may not be the easiest. They span 0.03 eV, or 9% of the largest."}, "with_the_guest_on_the_face_of_the_other_material": "No form there counted, so there's no value, though that parting may be the easier one.", "notes_on_the_results": {"doubts": ["The clean Al3Sc parts more easily within itself, so this isn't where the joint would break, and its own atoms may also gain by staying on the other face."]}}, "structure": {"about": "The lowest form at the interface, relaxed in r²SCAN, in Å, from the guest outwards. The interface is normal to z.", "cell": [[8.669, 5.005, 0.0], [-8.669, 5.005, 0.0], [0.0, 0.0, 22.54]], "atoms": "Mo 0.00 0.00 0.00; Al 1.41 -2.38 -0.02; Al 1.39 0.63 2.31; Al 2.80 0.01 -0.02; Sc -1.46 0.88 2.26; Al 0.03 -1.58 2.37; Al -1.45 -0.75 -2.34; Al -2.85 0.07 -0.09; Al -1.44 2.47 -0.08; Al -0.06 1.66 -2.34; Sc -1.51 -2.44 -0.04; Sc 1.40 2.55 -0.05; Sc 1.43 -0.80 -2.42; Al -0.04 -3.28 -2.42; Al 2.85 1.71 -2.42; Al -2.94 1.73 -2.43; Al -0.03 3.41 2.44; Al -3.17 -1.46 2.39; Al 3.12 -1.77 2.42; Ru -0.34 -0.25 4.53; Al -1.42 -3.82 2.45; Al 2.61 3.25 2.43; Sc 1.44 -4.14 2.27; Al -0.06 -4.95 -0.04; Al 2.86 -3.29 -2.41; Sc 4.35 -2.45 -0.05; Al 4.30 -0.78 -2.40; Sc 4.34 0.89 2.30; Al -2.92 -3.26 -2.42; Al -4.40 -2.45 -0.04; Al -0.04 -1.62 -4.77; Al 1.40 0.90 -4.76; Al 1.39 4.20 -2.42; Al -4.36 0.89 2.42; Sc -4.39 -0.78 -2.41; Sc -1.49 0.88 -4.78; Ru 1.69 1.69 4.53; Ru 2.24 -0.96 4.52; Ru -1.06 2.42 4.52; Ru 0.27 -3.00 4.50; Ru -3.01 0.44 4.52; Ru -2.34 -2.27 4.55; Al 5.75 0.07 -0.05; Al -5.80 0.03 -0.05; Al 2.86 -1.62 -4.78; Al -2.91 -1.62 -4.76; Al -0.04 3.38 -4.78; Ru 1.03 4.33 4.53; Ru 4.31 0.88 4.74; Sc 1.40 -4.13 -4.80; Al -1.48 -4.12 -4.78; Sc 4.30 0.89 -4.78; Al -4.38 0.89 -4.78; Al 6.00 -1.50 2.36; Ru 0.10 1.28 6.60; Ru 0.72 -1.46 6.62; Ru -4.91 -1.43 4.54; Ru -1.91 -0.68 6.61; Ru 4.91 -1.80 4.55; Al -0.03 0.07 -7.13; Ru 2.72 0.50 6.67; Ru -2.60 2.03 6.60; Ru -5.70 1.32 4.53; Ru -1.23 -3.41 6.62; Sc 7.18 -0.77 -2.41; Al 5.73 -1.62 -4.77; Ru 2.12 3.21 6.63; Al 2.87 0.07 -7.14; Al -2.91 0.04 -7.13; Sc -1.47 -2.47 -7.15; Al -5.82 -1.62 -4.78; Al 1.42 -2.46 -7.17; Al -1.50 2.54 -7.13; Sc 1.42 2.57 -7.15; Ru -0.54 3.95 6.62; Ru 3.38 -2.18 6.63; Ru 1.42 -4.12 6.63; Ru -4.59 0.15 6.62; Ru -3.89 -2.57 6.67; Ru 6.92 0.00 4.53; Ru 5.43 -0.31 6.67; Ru -0.38 -0.29 8.66; Sc 4.28 -2.46 -7.16; Al -0.04 -4.95 -7.17; Al -4.36 -2.47 -7.14; Ru 1.65 1.66 8.70; Ru -1.00 2.41 8.66; Ru 2.25 -1.06 8.71; Al 5.72 0.05 -7.14; Ru -3.03 0.52 8.66; Ru 0.29 -3.00 8.71; Al -5.82 0.05 -7.17; Ru -2.35 -2.22 8.70; Sc 1.48 -0.68 -9.46; Al -1.31 -0.78 -9.51; Al -0.11 1.85 -9.51; Ru 4.31 0.88 8.70; Ru 1.00 4.35 8.71; Al -3.00 1.57 -9.51; Ru -5.02 -1.37 8.71; Al 0.05 -3.22 -9.65; Ru 4.96 -1.82 8.70; Al 2.85 1.80 -9.66; Sc -4.30 -0.90 -9.46; Ru -5.72 1.29 8.71; Al 4.24 -0.84 -9.66; Al -2.84 -3.32 -9.66; Ru 0.14 1.17 10.72; Ru -2.03 -0.66 10.72; Ru 0.59 -1.47 10.82; Ru 2.76 0.47 10.78; Ru 7.02 0.07 8.71; Ru -2.53 2.13 10.72; Al -5.79 1.61 -9.65; Ru -1.30 -3.40 10.78; Ru 2.15 3.17 10.78; Ru -0.47 3.84 10.82; Ru 3.40 -2.13 10.78; Ru 1.42 -4.13 10.85; Ru -4.54 0.27 10.82; Ru -3.95 -2.58 10.78; Sc 7.07 -0.78 -9.46; Ru 5.44 -0.25 10.78; Al -7.35 -0.75 -9.65"}, "run_times": ["relaxations with the learned potential PET-MAD, which propose the guest's sites, 3 runs (108 to 124 atoms): 49 to 157 s each on 16 vCPUs (AMD EPYC, Intel Xeon).", "r²SCAN relaxation, 14 runs (108 to 124 atoms): 72 to 622 s each on 8 vCPUs (AMD EPYC, AMD EPYC 9755, Intel Xeon, Intel Xeon 6975P-C).", "r²SCAN single point, with a search for lower electronic states, in the DFT code, 2 runs (108 atoms): 221 to 335 s each on 8 vCPUs (AMD EPYC).", "PBEsol stresses of the perfect crystal, for its lattice, in the DFT code (4 atoms): 5 s on 16 vCPUs (AMD EPYC).", "PBEsol single point, with a search for lower electronic states, in the DFT code, 2 runs (108 atoms): 75 to 105 s each on 8 vCPUs (AMD EPYC).", "RPBE stresses of the perfect crystal, for its lattice, in the DFT code (4 atoms): 5 s on 16 vCPUs (AMD EPYC).", "RPBE single point, with a search for lower electronic states, in the DFT code, 2 runs (108 atoms): 100 to 265 s each on 8 vCPUs (AMD EPYC, Intel Xeon).", "r²SCAN single point, with a search for lower electronic states, in the DFT code, 7 runs (124 atoms): 441 to 693 s each on 16 vCPUs (AMD EPYC, AMD EPYC 9755, Intel Xeon, Intel Xeon 6975P-C).", "PBEsol single point, with a search for lower electronic states, in the DFT code, 2 runs (124 atoms): 132 to 276 s each on 16 vCPUs (AMD EPYC, Intel Xeon).", "RPBE single point, with a search for lower electronic states, in the DFT code, 2 runs (124 atoms): 222 to 293 s each on 16 vCPUs (AMD EPYC, Intel Xeon).", "r²SCAN single point, with a search for lower electronic states, in the DFT code (124 atoms): 45 s on one H200.", "r²SCAN single point, with a search for lower electronic states, in the DFT code (124 atoms): 59 s on one H100.", "PBEsol single point, with a search for lower electronic states, in the DFT code (124 atoms): 27 s on one H100.", "PBEsol single point, with a search for lower electronic states, in the DFT code (124 atoms): 22 s on one H200.", "RPBE single point, with a search for lower electronic states, in the DFT code (124 atoms): 35 s on one H100.", "RPBE single point, with a search for lower electronic states, in the DFT code (124 atoms): 21 s on one H200."]}